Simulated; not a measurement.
{"formula": "Ni(BF4)F", "space_group": "C2/c", "property": "electric field gradients and quadrupole couplings", "method": {"name": "r²SCAN+U (U = 2.4 eV on Ni)", "program": "our DFT code", "known_error": "In our tests on 74 crystals, none a known magnet or with a U, 83 quadrupole couplings lay typically 10% from the measured ones, but small ones can be far off, and in four salts with nearly degenerate d orbitals Fe's Mössbauer splittings were mostly 1.6 to 3 times too large."}, "notes": ["The gradients are for atoms at rest. Vzz is the tensor's principal value of largest size. A coupling is the size of eQVzz/h, for the isotope's tabulated quadrupole moment Q (Stone, IAEA, INDC(NDS)-0833, 2021). A site's number counts its element's sites in the structure's order.", "The gradient at Ni is less sure than the known error says. In our repeats of gradients over 0.3 × 10²¹ V/m² that passed our other checks, our DFT code's and VASP's sizes differed by over a quarter at 17 of 48 sites of Ni and 12 of 44 of Ir, against 4% of all others.", "The gradients are those of the magnetic state, whose order, uneven filling of the orbitals or slight distortion can give a site a gradient or an asymmetry that the structure's symmetry forbids. Where it makes a site's atoms differ, the largest is given. An NQR line leaves out the hyperfine field of that order, which would split it.", "The remaining notes are on the crystal's structure and ground state.", "In our tests on five chlorides and bromides, the gap in r²SCAN with a U was up to 1.5 eV too narrow. We have tested no fluoride, whose gap may be several eV too narrow.", "r²SCAN+U can choose the wrong magnetic order, or give one to a crystal that really has none."], "caution": "Some of these results are doubtful; see the notes after them.", "structure": {"cell": {"a": 7.348, "b": 7.046, "c": 7.194, "beta": 119.56}, "sites": [["Ni", "4a", 0, 0, 0], ["B", "4e", 0, 0.3945, 0.25], ["F", "4e", 0, 0.9109, 0.25], ["F", "8f", 0.0101, 0.2806, 0.4151], ["F", "8f", 0.177, 0.4895, 0.8315]], "relaxed_in": "r²SCAN+U (U = 2.4 eV on Ni)", "starting_structure": "a calculated one from the Alexandria database"}, "values": {"sites": {"Ni": {"Vzz_1e21_V_per_m2": -10.7, "asymmetry": 0.13, "isotope": "61Ni", "quadrupole_coupling_size_MHz": 41.9, "highest_NQR_line_MHz": 21.0}, "B": {"Vzz_1e21_V_per_m2": -0.105, "asymmetry": 0.98, "isotope": "11B", "quadrupole_coupling_size_MHz": 0.103, "highest_NQR_line_MHz": 0.059}, "F1": {"Vzz_1e21_V_per_m2": 12.6, "asymmetry": 0.26}, "F2": {"Vzz_1e21_V_per_m2": 16.5, "asymmetry": 0.13}, "F3": {"Vzz_1e21_V_per_m2": 16.9, "asymmetry": 0.16}}}, "ground_state": {"method": "r²SCAN+U", "program": "our DFT code", "energy_above_hull_meV_per_atom": 0, "magnetic_order": "antiferromagnetic"}, "notes_on_the_results": {"notes": ["By Löwdin's projections, B's p orbital along the axis of Vzz holds 0.51 electrons, and the two across it 0.50 each on average. These counts move charge from anions to cations, so they compare only between sites with like neighbours, and to about 0.03 electron. In our tests an imbalance of under 0.2 electron followed the gradient poorly.", "Where the asymmetry is near 1, Vzz's sign and axis say little."]}, "run_times": {"this_property": ["Our DFT code, r²SCAN+U single point with electric field gradients (14 atoms, 243 k-points, spin-polarised): 37 s on 16 vCPUs (AMD EPYC).", "Our DFT code, r²SCAN+U single point (14 atoms, 243 k-points, spin-polarised): 39 s on 16 vCPUs (AMD EPYC).", "Together these used 20 vCPU-minutes."]}}